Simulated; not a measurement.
{"formula": "Ta5RuPt4", "space_group": "P4/mmm", "property": "electric field gradients and quadrupole couplings", "method": {"name": "r²SCAN", "program": "dft", "known_error": "These runs use's own PAW data, which differ from the ground state's."}, "notes": ["The gradients are for atoms at rest. Vzz is the tensor's principal value of largest size. A coupling is the size of eQVzz/h, for the isotope's tabulated quadrupole moment Q (Stone, IAEA, INDC(NDS)-0833, 2021). A site's number counts its element's sites in the structure's order.", "Spin–orbit coupling is left out, which can move the gradients at and beside Ta and Pt. In our tests it moved some heavy elements' by next to nothing, and Bi's in Bi₂Se₃ by over half."], "caution": "Some of these results are doubtful; see the notes after them.", "values": {"sites": {"Ta1": {"Vzz_1e21_V_per_m2": 6.37, "asymmetry": 0.0, "isotope": "181Ta", "quadrupole_coupling_size_MHz": 489, "highest_NQR_line_MHz": 105}, "Ta2": {"Vzz_1e21_V_per_m2": 6.54, "asymmetry": 0.0, "isotope": "181Ta", "quadrupole_coupling_size_MHz": 501, "highest_NQR_line_MHz": 107}, "Ta3": {"Vzz_1e21_V_per_m2": -2.4, "asymmetry": 0.0, "isotope": "181Ta", "quadrupole_coupling_size_MHz": 184, "highest_NQR_line_MHz": 39.4}, "Ru": {"Vzz_1e21_V_per_m2": 5.63, "asymmetry": 0.0, "isotope": "101Ru", "quadrupole_coupling_size_MHz": 62.6, "highest_NQR_line_MHz": 18.8}, "Pt1": {"Vzz_1e21_V_per_m2": -19.3, "asymmetry": 0.0, "Vzz_axis": "along c"}, "Pt2": {"Vzz_1e21_V_per_m2": -14.7, "asymmetry": 0.0, "Vzz_axis": "along c"}}}, "structure": {"cell": {"a": 2.825, "c": 20.13}, "sites": [["Ta", "1a", 0, 0, 0], ["Ta", "2g", 0, 0, 0.2027], ["Ta", "2g", 0, 0, 0.4067], ["Ru", "1d", 0.5, 0.5, 0.5], ["Pt", "2h", 0.5, 0.5, 0.1014], ["Pt", "2h", 0.5, 0.5, 0.3031]], "relaxed_in": "r²SCAN", "starting_structure": "a calculated one from the Alexandria database"}, "ground_state": {"method": "r²SCAN", "program": "dft", "energy_above_hull_meV_per_atom": 51, "magnetic_order": "none"}, "notes_on_the_results": {"notes": ["By Löwdin's projections in the DFT code, Pt1's d orbitals hold 8.82 electrons, and dxy + dx²−y² − (dxz + dyz)/2 − dz² is +0.03, with z along the axis of Vzz; Pt2's d orbitals hold 8.85 electrons, and dxy + dx²−y² − (dxz + dyz)/2 − dz² is +0.01, with z along the axis of Vzz. These counts move charge from anions to cations, so they compare only between sites with like neighbours, and to about 0.03 electron. A positive imbalance makes Vzz more positive, but uneven p orbitals, which aren't counted, often outweigh it.", "The gradient at Pt1 and Pt2 is what is left of large parts that cancel.", "At Ta1, Ta2, Ta3 and Ru, a coarser mesh of k-points may change the gradient by up to a quarter, or by 0.04 × 10²¹ V/m² where it is small.", "We haven't compared a gradient at Pt1 and Pt2 with measurement, so the known error doesn't cover it."]}, "run_times": {"this_property": ["r²SCAN single point with electric field gradients (10 atoms, 2,646 k-points): 3.9 min on 4 vCPUs (Intel Xeon).", "r²SCAN single point with electric field gradients on a coarser k-mesh as a check (10 atoms, 1,156 k-points): 57 s on 4 vCPUs (Intel Xeon).", "r²SCAN single point (10 atoms, 676 k-points): 33 s on 4 vCPUs (AMD EPYC).", "Together these used 22 vCPU-minutes."]}}